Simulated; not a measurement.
{"formula": "VWSb", "space_group": "I4/mmm", "property": "electric field gradients and quadrupole couplings", "method": {"name": "r²SCAN+rVV10", "program": "dft", "known_error": "In our tests on 74 crystals, none a known magnet or with a U, 83 quadrupole couplings lay typically 10% from the measured ones, but small ones can be far off, and in four salts with nearly degenerate d orbitals Fe's Mössbauer splittings were mostly 1.6 to 3 times too large."}, "notes": ["The gradients are for atoms at rest. Vzz is the tensor's principal value of largest size. A coupling is the size of eQVzz/h, for the isotope's tabulated quadrupole moment Q (Stone, IAEA, INDC(NDS)-0833, 2021).", "Spin–orbit coupling is left out, which can move the gradients at and beside W and Sb. In our tests it moved some heavy elements' by next to nothing, and Bi's in Bi₂Se₃ by over half.", "We haven't compared a gradient at W with measurement, so the known error doesn't cover it.", "The gradients are those of the magnetic state, whose order, uneven filling of the orbitals or slight distortion can give a site a gradient or an asymmetry that the structure's symmetry forbids. Where it makes a site's atoms differ, the largest is given. An NQR line leaves out the hyperfine field of that order, which would split it.", "The remaining notes are on the crystal's structure and ground state.", "r²SCAN+rVV10 can give a metal moments that are too large, or that the real one lacks, and can choose the wrong order."], "caution": "Some of these results are doubtful; see the notes after them.", "values": {"sites": {"V": {"Vzz_1e21_V_per_m2": 0.15, "asymmetry": 0.0, "isotope": "51V", "quadrupole_coupling_size_MHz": 0.193, "highest_NQR_line_MHz": 0.041}, "W": {"Vzz_1e21_V_per_m2": 7.64, "asymmetry": 0.0}, "Sb": {"Vzz_1e21_V_per_m2": -13.9, "asymmetry": 0.0, "Vzz_axis": "along c (towards a neighbouring W)", "isotope": "121Sb", "quadrupole_coupling_size_MHz": 183, "highest_NQR_line_MHz": 54.8}}}, "structure": {"cell": {"a": 3.192, "c": 22.545}, "sites": [["V", "4e", 0, 0, 0.1539], ["W", "4e", 0, 0, 0.2857], ["Sb", "4e", 0, 0, 0.4206]], "relaxed_in": "r²SCAN+rVV10", "starting_structure": "a calculated one from the Alexandria database"}, "ground_state": {"method": "r²SCAN+rVV10", "program": "dft", "energy_above_hull_meV_per_atom": 147, "magnetic_order": "antiferromagnetic"}, "notes_on_the_results": {"notes": ["By Löwdin's projections, Sb's p orbital along the axis of Vzz holds 1.26 electrons, and the two across it 1.07 each on average. These counts move charge from anions to cations, so they compare only between sites with like neighbours, and to about 0.03 electron. In our tests an imbalance of under 0.2 electron followed the gradient poorly.", "At V and W, a coarser mesh of k-points may change the gradient by up to a quarter, or by 0.04 × 10²¹ V/m² where it is small."]}, "run_times": {"this_property": ["r²SCAN+rVV10 single point with electric field gradients, 2 runs (12 atoms, spin-polarised): 44 s (484 k-points) and 79 s (784 k-points) on 16 vCPUs (AMD EPYC).", "r²SCAN+rVV10 single point (12 atoms, 512 k-points, spin-polarised): 59 s on 16 vCPUs (AMD EPYC).", "Together these used 49 vCPU-minutes."]}}